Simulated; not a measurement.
{"formula": "MgV4O8", "space_group": "C2", "property": "band gap and magnetic moments under pressure", "method": {"name": "r²SCAN+U (U = 1 eV on V), from cells of slightly less and more volume with the shape and atoms relaxed, at 0 K", "program": "dft", "known_error": "In our tests of r²SCAN on nine mostly stiff crystals without moments, the gap's dE/d ln V was on average 1.0 eV from the measured one and its dE/dP 7 meV per GPa, though a soft crystal's error per GPa can be many times that, and those tests say nothing of a magnet's slopes."}, "notes": ["The remaining notes are on the crystal's structure and ground state.", "The crystal's structure is within 0.1 Å of space group Imm2.", "In our tests on oxides, the gap in r²SCAN with a U missed measured ones by 0.5 eV on average, and was about as often too wide as too narrow.", "r²SCAN+U can choose the wrong magnetic order, or give one to a crystal that really has none."], "caution": "The crystal's structure or ground state is in some doubt; see the notes after the results.", "values": {"gap_slope_with_pressure_meV_per_GPa": -28.2, "gap_slope_with_log_volume_eV": 3.69, "least_direct_gap_slope_with_log_volume_eV": 3.0, "log_moment_slope_with_log_volume": 0.26, "hydrostatic_bulk_modulus_GPa": 131}, "structure": {"cell": {"a": 8.502, "b": 7.995, "c": 5.974, "beta": 134.23}, "sites": [["Mg", "2a", 0, 0, 0], ["V", "4c", 0.0001, 0.3904, 0.7513], ["V", "4c", 0.2424, 0.1174, 0.7447], ["O", "4c", 0.0023, 0.1365, 0.7278], ["O", "4c", 0.0034, 0.6107, 0.2258], ["O", "4c", 0.2076, 0.3811, 0.2069], ["O", "4c", 0.222, 0.369, 0.7202]], "relaxed_in": "r²SCAN+U (U = 1 eV on V)", "starting_structure": "a calculated one from the Materials Project"}, "ground_state": {"method": "r²SCAN+U", "program": "dft", "energy_above_hull_meV_per_atom": 83, "band_gap_eV": 0.74, "magnetic_order": "antiferromagnetic"}, "notes_on_the_results": {"notes": ["With 2% less and more volume (steps of 0.02 in ln V), and the shape and atoms relaxed, in the same magnetic order, the pressure changes by +2.71 and −2.52 GPa, which is a bulk modulus of 131 GPa. Each 1% of volume changes a by 0.21%, b by 0.45% and c by 0.23%, and the angles too.", "The r²SCAN+U gap changes by −77 meV when squeezed and by +71 meV when stretched, so dE/d ln V is 3.69 eV and dE/dP is −28.2 meV per GPa.", "The least direct gap changes by −62 meV when squeezed and by +58 meV when stretched, so its dE/d ln V is 3.00 eV and its dE/dP is −22.9 meV per GPa.", "The integral of the spin density's size, which is 0.50 μB per atom, changes by −0.51% when squeezed and by +0.53% when stretched, so d ln m/d ln V is 0.26.", "The remaining notes are on the crystal's structure and ground state.", "The crystal's relaxation began in space group P1 with 13 atoms in the primitive cell, and ended within 0.03 Å of the higher symmetry of space group C2.", "Another structure of this formula, one from the Materials Project in space group C2/m, lies 16 meV per atom below the crystal."]}, "run_times": {"this_property": ["r²SCAN+U relaxation in a fixed cell, 9 runs (26 atoms, 150 k-points, spin-polarised): from 60 s (1 step) to 3.5 min (7 steps) on 16 vCPUs (AMD EPYC), summing to 24 min.", "r²SCAN+U single point with band energies, 3 runs (26 atoms, 150 k-points, bands at 38 k-points, spin-polarised): 59 to 92 s each on 16 vCPUs (AMD EPYC), summing to 3.5 min.", "Together these used 7.3 vCPU-hours."]}}